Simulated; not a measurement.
{"formula": "C6H10N4", "space_group": "P2_1/c", "property": "band gap", "method": {"name": "HSE06, without phonons or spin–orbit coupling, but for the values that name the coupling", "program": "dft", "known_error": ""}, "notes": ["HSE06's band edges were sought on its k-mesh, at points where the ground state's bands lie at or near their edges, and where its own levels pointed to a narrower gap. So a place that symmetry doesn't fix is usually taken from those bands, and is only rough.", "Coordinates of k are in the reciprocal axes of the conventional cell."], "caution": "The crystal's structure or ground state is in some doubt; see the notes after the results.", "values": {"band_gap_eV": 3.8, "gap_type": "indirect", "valence_top_at": "near k = (0.04, 0, −0.38)", "conduction_bottom_at": "Γ", "least_direct_gap_eV": 3.88, "least_direct_gap_at": "near k = (0, 0, 0.07)", "band_gap_with_spin_orbit_eV": 3.8}, "structure": {"cell": {"a": 5.11, "b": 9.966, "c": 7.094, "beta": 120.44}, "sites": [["C", "4e", 0.0603, 0.0392, 0.1013], ["C", "4e", 0.0943, 0.151, 0.3824], ["C", "4e", 0.3977, 0.1688, 0.3858], ["H", "4e", 0.0108, 0.7468, 0.1197], ["H", "4e", 0.1256, 0.0953, 0.5258], ["H", "4e", 0.4321, 0.228, 0.8494], ["H", "4e", 0.4055, 0.6404, 0.9576], ["H", "4e", 0.5064, 0.0665, 0.1587], ["N", "4e", 0.107, 0.5746, 0.3181], ["N", "4e", 0.3541, 0.0769, 0.2117]], "relaxed_in": "r²SCAN+rVV10", "starting_structure": "a measured one from the Crystallography Open Database"}, "ground_state": {"method": "r²SCAN+rVV10", "program": "dft", "energy_above_hull_meV_per_atom": 173, "band_gap_eV": 2.83, "magnetic_order": "none"}, "notes_on_the_results": {"notes": ["Spin–orbit coupling doesn't change the gap in r²SCAN on this structure, and so is taken not to change HSE06's.", "The remaining notes are on the crystal's structure and ground state.", "Its volume ends 6% smaller than in the measured structure from which it began. The calculation leaves out thermal and zero-point expansion.", "Another structure of this formula, a measured one (COD 4039025) in space group P2_1/c too, made of separate C₆H₁₀N₄ molecules whose atoms are bonded differently, lies 68 meV per atom below the crystal."]}, "run_times": {"this_property": ["HSE06 single point with band energies (40 atoms, 40 k-points, bands at 6 k-points): 24 s on 16 vCPUs (AMD EPYC).", "r²SCAN single point (40 atoms, 40 k-points): 13 s on 4 vCPUs (AMD EPYC).", "r²SCAN single point (40 atoms, 120 k-points): 11 s on 16 vCPUs (AMD EPYC).", "r²SCAN single point with band energies, 3 runs (40 atoms, 40 k-points): from 6 s (bands at 10 k-points) to 12 s (bands at 98 k-points) on 16 vCPUs (AMD EPYC), summing to 25 s.", "r²SCAN+SOC single point with band energies (40 atoms, 40 k-points, with a search for the band edges over many further k-points): 13 s on 16 vCPUs (AMD EPYC).", "Together these used 20 vCPU-minutes.", "Of these, the runs added for a study of the band edges with spin–orbit coupling (methods run: r²SCAN, r²SCAN+SOC) used 14 vCPU-minutes.", "A calculation may also rest on runs that weren't added for it."]}}